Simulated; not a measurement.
{"material": "amorphous SiO₂/largely crystalline HfO₂ with an oxide layer of Pr, at 10.9×10¹⁴ cations/cm²", "family": "thinner and thicker dipole layers between amorphous silica and largely crystalline hafnia", "design": {"dopant": "Pr", "codopant": null, "share": 50, "cations": 12}, "added_cations_1e14_per_cm2": {"Pr": 10.88}, "method": "Learned potentials made this structure. NEP89 quenched the two films, and PET-MAD relaxed them, and then, with every mass set to 25 u, melted the middle of the stack at 5000 K, held it at 3200 K for 4.5 ps, cooled it to 1400 K in 9 ps and then to 100 K, and relaxed it. r²SCAN in our DFT code at 500 eV (PAW, Γ point, dipole correction) then relaxed it for up to 12 steps, towards 0.12 eV/Å. Atoms tagged 0 stayed where the potentials put them, and those tagged 2 moved as one body. The undoped stacks' and crystalline oxides' values were calculated beforehand in our DFT code, with the same PAW files. A threshold shift is the vacuum step of a blank, which is the same stack with a layer of HfO₂, less this stack's. The learned potential is poor for open 4f shells, so it melted La in place of Pr, and only the DFT relaxation tells the two apart. There Pr is trivalent, with its 4f electrons held in the core, so their levels are left out of the gap. The blank's layer has as many cations as this one. What HSE06 adds to the blank is taken from a blank with eight. No cell was tested for whether bonds still join the silica to the hafnia.", "check_against_measurements": "At this dose the method failed its check. With La, Al and Y, mean shifts from the blank were 0.37 V off, where predicting no shift gives 0.29, though the three came out in the measured order. From the stack with no layer, which wasn't the check's zero, they were 0.20 V off. The measured values were interpolated or scaled from other doses, and the other elements and quantities are unchecked at this one. No measured shift was compared for Pr.", "limits": "There is no silicon channel, gate metal or fixed charge, and the layer was put at the interface by hand. The potentials have no explicit long-range electrostatics. PET-MAD's energies favour large dipoles more than r²SCAN's do, so it probably exaggerates differences between layers. The slab's free faces can set its gap. The melt's height is fixed by an assumed volume for each oxide, which the added thickness mostly repeats.", "note": "This is one small glass. Its step scatters from glass to glass by 0.6 to 1.2 V, depending on the layer, so only the mean of many is a prediction. A state's shares are as our DFT code divides it among the atoms, and another division would give other shares.", "caution": "Some of these results are doubtful; see the notes after them.", "zero_of_the_shifts": "The blank only adds HfO₂ to HfO₂, which should shift nothing, yet its vacuum step lies 0.41 ± 0.05 V from that of the stack with no layer, for an unknown cause. So the zero of these shifts is unsure by about that much, and those from the blank were mostly more negative than the measured ones.", "threshold_shift_of_all_cells_V": {"mean": -0.858, "standard_error": 0.08, "cells": 127, "mean_from_the_stack_with_no_layer": -0.445}, "r2SCAN": {"vacuum_step_hafnia_less_silica_eV": -2.236, "slab_gap_eV": 3.489, "highest_filled_state_shares": {"O": 0.95, "Si": 0.04, "Hf": 0.0, "Pr": 0.01}, "lowest_empty_state_shares": {"O": 0.39, "Si": 0.0, "Hf": 0.6, "Pr": 0.0}, "threshold_shift_V": 0.298, "largest_force_left_eV_per_angstrom": 0.753, "dopants": {"Pr": {"effective_coordination_number": 5.77, "oxygen_bond_angstrom": 2.426, "share_of_its_oxygens_on_Si": 0.5, "share_of_its_oxygens_on_Hf": 0.39}}, "Si_O_Si_bridges": 41, "oxygens_on_one_Si": 14, "O_O_bonds": 0}, "structure_from_the_learned_potentials": {"cell_angstrom": [10.5, 10.5, 31.0], "elements": "O O Si O O O O Si O O O Si O O O Si O Si Si O O O O O O O Si O Si Si O O O Si O O Si O Si O Si O O O O Si O O Si O Si O O O O Si O O Si O O Si Si O O Si Si O Si Si O O O Hf O Hf O Hf Hf Hf Hf Hf O O O O O Hf O O O O O O O Hf O Hf O Hf O Hf O O Hf O Hf O Hf O O O Hf O O O O Hf O O O O O Hf O Hf Hf O O O Hf O Hf O O O O Hf O Hf O O O O O Pr Pr O Pr Pr O O O O Pr Pr O Pr O O Pr O O O O Pr Pr O O O Pr O O Pr", "tags": "011101100111100111110100110110010101000001100110000011000111101100001101111222121222221211121211222122211122121111222122121211211211111122222121111111111111111111111111111111", "positions_angstrom": [[8.967, 6.445, 8.276], [0.053, 10.257, 13.377], [0.61, 9.736, 14.882], [5.049, 6.732, 9.864], [9.405, 0.626, 8.162], [7.467, 4.318, 12.385], [9.204, 4.855, 10.371], [9.169, 3.607, 6.407], [5.308, 5.463, 5.448], [2.452, 3.805, 12.985], [7.442, 8.952, 12.64], [7.684, 7.508, 12.005], [4.236, 8.409, 11.691], [7.286, 8.563, 8.039], [1.901, 3.538, 7.689], [0.895, 0.229, 12.07], [8.242, 10.462, 10.551], [2.033, 4.365, 9.056], [9.537, 10.325, 9.581], [2.79, 9.466, 9.734], [4.008, 9.13, 7.528], [3.58, 4.761, 9.234], [6.119, 5.39, 7.881], [0.86, 5.498, 8.949], [6.026, 1.036, 11.355], [8.685, 2.831, 15.058], [3.455, 10.267, 8.524], [8.515, 2.35, 11.133], [2.734, 8.807, 11.205], [6.698, 5.622, 6.329], [3.082, 10.198, 5.367], [0.282, 0.146, 10.582], [2.336, 0.606, 7.7], [7.634, 1.048, 11.602], [7.866, 4.524, 5.982], [1.143, 1.804, 12.331], [9.377, 0.523, 6.535], [7.292, 7.122, 5.973], [1.704, 3.716, 6.086], [3.676, 7.601, 5.233], [1.979, 0.696, 6.105], [1.653, 7.647, 11.371], [6.252, 6.704, 12.254], [3.804, 6.419, 7.413], [4.608, 0.813, 9.047], [2.247, 2.838, 11.718], [5.558, 3.24, 10.198], [8.884, 2.026, 6.083], [8.414, 7.812, 8.95], [9.402, 3.874, 7.992], [4.685, 5.792, 8.604], [0.396, 0.261, 5.958], [1.642, 3.502, 10.375], [2.002, 10.331, 15.435], [2.661, 4.949, 5.523], [9.754, 5.168, 8.897], [0.123, 4.007, 5.725], [8.867, 6.804, 12.876], [7.408, 1.904, 14.631], [3.884, 5.822, 12.159], [7.86, 7.479, 10.409], [7.172, 8.71, 6.406], [8.804, 3.878, 11.607], [3.617, 2.026, 11.317], [8.358, 9.813, 6.036], [4.127, 9.036, 5.912], [3.829, 6.07, 5.83], [2.122, 2.226, 5.529], [4.822, 6.916, 11.476], [4.971, 1.776, 10.324], [5.762, 9.239, 5.74], [9.694, 8.785, 9.12], [0.602, 8.118, 14.792], [3.908, 3.323, 20.068], [6.095, 2.798, 14.4], [3.872, 9.416, 24.232], [0.371, 5.535, 25.712], [2.119, 1.579, 25.336], [5.679, 5.885, 21.556], [7.368, 4.172, 24.242], [7.172, 3.099, 20.282], [2.12, 6.832, 25.34], [9.11, 5.582, 23.761], [7.372, 7.98, 25.767], [9.108, 0.331, 23.749], [0.37, 7.977, 25.763], [6.031, 7.173, 19.849], [0.37, 4.169, 24.238], [7.348, 6.984, 21.944], [5.763, 9.819, 20.021], [9.248, 9.939, 20.0], [5.623, 8.301, 23.952], [7.402, 9.652, 22.076], [2.119, 5.581, 23.757], [2.184, 2.968, 16.117], [8.921, 5.682, 21.646], [7.368, 2.727, 25.765], [7.37, 9.418, 24.233], [9.116, 3.055, 23.949], [0.24, 6.642, 16.397], [9.119, 8.302, 23.948], [0.369, 9.417, 24.234], [7.364, 0.285, 25.707], [0.335, 4.926, 21.937], [7.476, 8.496, 20.336], [0.363, 9.581, 22.108], [9.116, 1.581, 25.335], [5.618, 3.055, 23.951], [0.293, 8.445, 19.76], [5.621, 5.584, 23.759], [3.956, 6.905, 21.608], [3.872, 4.354, 22.031], [1.959, 0.428, 21.533], [7.319, 4.409, 22.084], [3.871, 0.282, 25.705], [2.122, 3.052, 23.946], [0.37, 2.725, 25.758], [9.308, 0.521, 21.721], [5.617, 0.332, 23.747], [3.87, 7.976, 25.763], [7.443, 1.93, 18.695], [2.12, 8.302, 23.948], [8.906, 4.29, 20.064], [5.622, 6.831, 25.345], [0.33, 1.7, 21.521], [0.284, 3.998, 19.322], [5.618, 1.578, 25.336], [1.63, 7.165, 20.456], [3.857, 10.048, 22.017], [0.362, 0.284, 25.705], [5.729, 0.403, 21.67], [3.784, 9.909, 17.682], [2.269, 5.699, 21.645], [7.536, 9.066, 18.273], [5.877, 8.748, 15.97], [0.158, 5.225, 17.88], [7.367, 5.535, 25.723], [9.119, 6.832, 25.344], [3.867, 2.724, 25.765], [3.87, 4.168, 24.239], [2.117, 0.329, 23.753], [4.078, 2.893, 18.128], [3.87, 5.534, 25.714], [9.201, 7.213, 20.278], [5.931, 5.429, 15.818], [7.953, 9.103, 14.764], [0.546, 2.94, 14.559], [9.904, 10.309, 15.814], [5.895, 0.188, 17.666], [9.13, 0.604, 17.835], [5.695, 4.534, 19.962], [7.655, 1.655, 21.587], [10.451, 5.224, 14.936], [8.66, 7.007, 16.047], [2.333, 1.279, 17.679], [5.179, 3.92, 12.438], [7.805, 1.014, 13.258], [3.782, 8.282, 19.629], [2.194, 4.505, 19.935], [0.422, 8.204, 17.844], [8.015, 5.122, 14.563], [1.771, 9.856, 19.824], [5.358, 2.108, 20.777], [4.209, 7.005, 17.696], [2.258, 6.359, 15.898], [6.601, 6.924, 17.416], [0.819, 6.148, 12.816], [2.748, 1.742, 20.252], [7.276, 0.77, 15.82], [0.22, 2.249, 18.439], [3.536, 8.367, 15.852], [2.327, 10.022, 12.212], [10.043, 4.063, 12.629], [3.774, 4.697, 16.484]]}, "structure_after_r2SCAN": {"cell_angstrom": [10.5, 10.5, 31.0], "elements": "O O Si O O O O Si O O O Si O O O Si O Si Si O O O O O O O Si O Si Si O O O Si O O Si O Si O Si O O O O Si O O Si O Si O O O O Si O O Si O O Si Si O O Si Si O Si Si O O O Hf O Hf O Hf Hf Hf Hf Hf O O O O O Hf O O O O O O O Hf O Hf O Hf O Hf O O Hf O Hf O Hf O O O Hf O O O O Hf O O O O O Hf O Hf Hf O O O Hf O Hf O O O O Hf O Hf O O O O O Pr Pr O Pr Pr O O O O Pr Pr O Pr O O Pr O O O O Pr Pr O O O Pr O O Pr", "tags": "011101100111100111110100110110010101000001100110000011000111101100001101111222121222221211121211222122211122121111222122121211211211111122222121111111111111111111111111111111", "positions_angstrom": [[8.967, 6.445, 8.276], [0.047, 10.225, 13.194], [0.651, 9.79, 14.71], [4.972, 6.786, 9.833], [9.405, 0.626, 8.162], [7.556, 4.253, 12.356], [9.183, 4.899, 10.354], [9.169, 3.607, 6.407], [5.308, 5.463, 5.448], [2.541, 3.751, 12.98], [7.107, 8.962, 12.61], [7.506, 7.531, 12.003], [4.205, 8.389, 11.747], [7.286, 8.563, 8.039], [1.901, 3.538, 7.689], [0.933, 0.238, 11.949], [8.311, 10.425, 10.543], [2.036, 4.374, 9.047], [9.576, 10.3, 9.539], [2.819, 9.418, 9.717], [4.008, 9.13, 7.528], [3.582, 4.764, 9.23], [6.119, 5.39, 7.881], [0.86, 5.498, 8.949], [6.121, 1.11, 11.284], [8.653, 2.798, 15.061], [3.455, 10.267, 8.524], [8.633, 2.365, 11.008], [2.722, 8.802, 11.2], [6.698, 5.622, 6.329], [3.082, 10.198, 5.367], [0.362, 0.174, 10.455], [2.336, 0.606, 7.7], [7.728, 1.089, 11.498], [7.866, 4.524, 5.982], [1.172, 1.806, 12.265], [9.377, 0.523, 6.535], [7.292, 7.122, 5.973], [1.704, 3.716, 6.086], [3.676, 7.601, 5.233], [1.979, 0.696, 6.105], [1.63, 7.676, 11.424], [6.15, 6.557, 12.141], [3.804, 6.419, 7.413], [4.608, 0.813, 9.047], [2.316, 2.817, 11.692], [5.575, 3.274, 10.114], [8.884, 2.026, 6.083], [8.414, 7.812, 8.95], [9.402, 3.874, 7.992], [4.685, 5.792, 8.604], [0.396, 0.261, 5.958], [1.687, 3.505, 10.376], [2.151, 10.199, 15.113], [2.661, 4.949, 5.523], [9.754, 5.168, 8.897], [0.123, 4.007, 5.725], [8.591, 6.95, 13.063], [7.443, 1.86, 14.473], [3.747, 5.812, 12.107], [7.857, 7.508, 10.427], [7.172, 8.71, 6.406], [8.902, 3.876, 11.559], [3.703, 2.046, 11.315], [8.358, 9.813, 6.036], [4.127, 9.036, 5.912], [3.829, 6.07, 5.83], [2.122, 2.226, 5.529], [4.719, 6.894, 11.436], [5.022, 1.799, 10.277], [5.762, 9.239, 5.74], [9.716, 8.76, 9.095], [0.228, 8.216, 14.748], [3.998, 3.518, 19.682], [6.096, 2.686, 14.217], [3.961, 9.672, 23.847], [0.459, 5.791, 25.326], [2.208, 1.836, 24.95], [5.742, 6.079, 21.174], [7.456, 4.428, 23.857], [7.214, 3.303, 19.88], [2.209, 7.088, 24.955], [9.199, 5.839, 23.375], [7.461, 8.236, 25.381], [9.197, 0.588, 23.363], [0.459, 8.234, 25.377], [6.056, 7.368, 19.494], [0.458, 4.425, 23.852], [7.422, 7.172, 21.556], [5.82, 9.998, 19.662], [9.345, 10.151, 19.598], [5.712, 8.558, 23.566], [7.505, 9.865, 21.698], [2.208, 5.838, 23.371], [2.227, 2.943, 15.806], [8.996, 5.865, 21.248], [7.456, 2.983, 25.379], [7.458, 9.674, 23.847], [9.205, 3.312, 23.563], [0.222, 6.64, 16.191], [9.208, 8.558, 23.563], [0.458, 9.673, 23.848], [7.453, 0.541, 25.321], [0.413, 5.078, 21.559], [7.545, 8.673, 19.956], [0.447, 9.837, 21.745], [9.204, 1.838, 24.949], [5.707, 3.312, 23.565], [0.372, 8.626, 19.374], [5.71, 5.84, 23.373], [4.038, 7.11, 21.263], [3.992, 4.583, 21.676], [2.053, 0.627, 21.141], [7.382, 4.617, 21.71], [3.96, 0.538, 25.32], [2.21, 3.309, 23.56], [0.459, 2.982, 25.372], [9.402, 0.738, 21.317], [5.706, 0.589, 23.361], [3.959, 8.233, 25.377], [7.318, 2.149, 18.294], [2.209, 8.559, 23.563], [8.972, 4.434, 19.707], [5.71, 7.087, 24.959], [0.4, 1.95, 21.068], [0.406, 4.023, 19.151], [5.706, 1.834, 24.95], [1.705, 7.414, 20.184], [3.935, 10.271, 21.652], [0.45, 0.541, 25.32], [5.824, 0.61, 21.282], [3.836, 9.942, 17.347], [2.362, 5.906, 21.277], [7.634, 9.143, 17.941], [5.975, 8.693, 15.727], [0.392, 5.31, 17.753], [7.455, 5.792, 25.337], [9.207, 7.089, 24.959], [3.955, 2.981, 25.379], [3.959, 4.425, 23.854], [2.206, 0.586, 23.367], [4.128, 3.018, 17.783], [3.958, 5.791, 25.329], [9.291, 7.41, 19.93], [5.895, 5.414, 15.519], [8.197, 8.991, 14.576], [0.455, 2.811, 14.43], [10.137, 10.696, 15.63], [5.949, 0.18, 17.325], [9.084, 0.91, 17.503], [5.771, 4.749, 19.541], [7.747, 1.843, 21.145], [10.479, 5.105, 14.91], [8.683, 6.899, 16.05], [2.416, 1.346, 17.409], [5.282, 3.945, 12.335], [7.978, 1.046, 13.125], [3.791, 8.418, 19.251], [2.311, 4.688, 19.632], [0.667, 8.228, 17.539], [8.088, 5.096, 14.48], [1.856, 10.055, 19.447], [5.415, 2.357, 20.519], [4.087, 6.983, 17.382], [2.276, 6.441, 15.181], [6.533, 6.939, 17.152], [1.338, 5.967, 12.91], [2.813, 1.951, 19.884], [7.373, 0.658, 15.585], [0.295, 2.349, 18.118], [3.649, 8.397, 15.516], [2.38, 10.084, 12.134], [10.15, 4.094, 12.563], [3.731, 4.752, 16.119]]}, "notes_on_the_results": {"known_limit": "Where our DFT code holds a lanthanide's 4f shell in the core, it uses pslibrary's PAW files with an added f projector. That projector was set by agreement with VASP, so a repeat in VASP isn't wholly independent. "}, "run_times": ["melt and quench of 2 cells with the learned potential PET-MAD, 64 runs (174 atoms): 2,315 to 6,805 s each on 4 vCPUs (AMD EPYC, Intel Xeon).", "r²SCAN relaxation in our DFT code, 128 runs (174 atoms): 188 to 1,014 s each on 16 vCPUs (AMD EPYC, Intel Xeon).", "HSE06 single point in our DFT code, 4 runs (174 atoms): 614 to 946 s each on 16 vCPUs (AMD EPYC, Intel Xeon)."]}